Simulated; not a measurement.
{"material": "amorphous SiO₂/largely crystalline HfO₂ with an oxide layer of 75% Lu and 25% Sc", "family": "dipole layers between amorphous silica and largely crystalline hafnia", "design": {"dopant": "Sc", "codopant": "Lu", "share": 75}, "added_cations_1e14_per_cm2": {"Lu": 5.44, "Sc": 1.81}, "method": "Learned potentials made this structure. NEP89 quenched the two films, and PET-MAD relaxed them, and then, with every mass set to 25 u, melted the middle of the stack at 5000 K, held it at 3200 K for 4.5 ps, cooled it to 1400 K in 9 ps and then to 100 K, and relaxed it. r²SCAN at 500 eV (PAW, Γ point, dipole correction) then relaxed it for up to 12 steps, towards 0.12 eV/Å. Atoms tagged 0 stayed where the potentials put them, and those tagged 2 moved as one body. The undoped stacks' and crystalline oxides' values were calculated beforehand in the DFT code, with the same PAW files. A threshold shift is the vacuum step of a blank, which is the same stack with a layer of HfO₂, less this stack's.", "check_against_measurements": "This method missed its check: for six elements, differences between mean shifts were 0.32 V off, where 0.25 was allowed and predicting no change gives 0.44. That supports a large change's direction, and not its size. The other quantities are unchecked. No measured shift was compared for Lu. Measured with Sc alone, in other stacks: −0.05 V for a whole film of its oxide, with fixed charge taken out (Adachi et al., ECS Transactions 11(4), 157, 2007).", "limits": "There is no silicon channel, gate metal or fixed charge, and the layer was put at the interface by hand. The potentials have no explicit long-range electrostatics. PET-MAD's energies favour large dipoles more than r²SCAN's do, so it probably exaggerates differences between layers. The slab's free faces can set its gap. The melt's height is fixed by an assumed volume for each oxide, which the added thickness mostly repeats.", "note": "This is one small glass. Its step scatters from glass to glass by 0.6 to 1.2 V, depending on the layer, so only the mean of many is a prediction. A state's shares are as the DFT code divides it among the atoms, and another division would give other shares.", "zero_of_the_shifts": "The blank only adds HfO₂ to HfO₂, which should shift nothing, yet its vacuum step lies 0.26 ± 0.05 V from that of the stack with no layer, for an unknown cause. So the zero of these shifts is unsure by about that much, and those from the blank were mostly more negative than the measured ones. This layer's mean shift is negative from the blank and positive from the stack with no layer, so the calculation doesn't show which way it moves a threshold.", "threshold_shift_of_all_cells_V": {"mean": -0.256, "standard_error": 0.078, "cells": 124, "mean_from_the_stack_with_no_layer": 0.012}, "r2SCAN": {"vacuum_step_hafnia_less_silica_eV": 0.137, "slab_gap_eV": 3.849, "highest_filled_state_shares": {"O": 0.95, "Si": 0.0, "Hf": 0.05, "Lu": 0.0, "Sc": 0.0}, "lowest_empty_state_shares": {"O": 0.66, "Si": 0.21, "Hf": 0.02, "Lu": 0.1, "Sc": 0.01}, "threshold_shift_V": -1.526, "largest_force_left_eV_per_angstrom": 0.059, "dopants": {"Lu": {"effective_coordination_number": 5.07, "oxygen_bond_angstrom": 2.212, "share_of_its_oxygens_on_Si": 0.48, "share_of_its_oxygens_on_Hf": 0.48}, "Sc": {"effective_coordination_number": 4.28, "oxygen_bond_angstrom": 2.034, "share_of_its_oxygens_on_Si": 0.22, "share_of_its_oxygens_on_Hf": 0.67}}, "Si_O_Si_bridges": 42, "oxygens_on_one_Si": 12, "O_O_bonds": 0}, "structure_from_the_learned_potentials": {"cell_angstrom": [10.5, 10.5, 29.0], "elements": "O O O Si O O Si Si O O O O O O Si O O Si Si O O O Si O O Si Si Si Si O O O Si Si O O O O O O O O O Si O Si O O O O O O Si Si Si O Si O Si O Si O O Si O Si Si O O O O O O O Hf O O O Hf O O O Hf O O O O Hf Hf Hf O Hf Hf Hf O Hf Hf O Hf O Hf Hf O O O Hf Hf O O O O O Hf O O O Hf O O O Hf Hf O Hf O Hf Hf O O O O O O O O O Hf O O O O O O O O O O O Lu O Lu O Sc Lu Lu O Lu Sc O O O O O Lu", "tags": "00101011101100111000011000001111010101111000110011001100011111110000110021212221121112122211212111211121221221111212221222212111111222112222121211111111111111111111", "positions_angstrom": [[1.993, 1.491, 8.928], [4.124, 2.274, 7.531], [2.75, 9.96, 13.385], [9.264, 4.665, 6.007], [10.13, 4.269, 14.966], [5.684, 2.677, 5.5], [6.184, 9.386, 8.692], [4.534, 2.134, 10.795], [6.337, 9.788, 10.237], [8.797, 4.752, 7.562], [3.33, 8.119, 15.697], [0.772, 5.827, 9.893], [2.145, 7.383, 7.991], [10.11, 0.345, 8.684], [5.29, 4.372, 12.911], [8.919, 9.715, 10.822], [3.54, 3.129, 9.944], [0.971, 0.713, 7.921], [4.201, 2.12, 5.925], [4.209, 0.537, 5.563], [8.827, 8.846, 6.016], [3.946, 0.678, 11.336], [10.364, 9.997, 10.187], [0.707, 1.694, 6.638], [6.186, 9.282, 5.996], [2.077, 8.446, 6.759], [9.853, 7.606, 6.326], [4.667, 9.713, 6.384], [4.01, 9.886, 12.361], [7.701, 6.192, 10.337], [9.453, 5.122, 11.877], [6.538, 4.89, 8.6], [0.854, 7.152, 8.956], [8.007, 4.867, 11.221], [7.365, 2.613, 7.63], [5.871, 1.995, 9.967], [4.688, 10.034, 7.973], [1.662, 1.8, 13.346], [1.209, 5.912, 12.557], [0.696, 8.605, 9.903], [9.733, 2.422, 12.958], [10.065, 7.369, 7.953], [2.804, 2.816, 5.352], [7.881, 3.848, 8.548], [0.457, 0.74, 11.167], [9.47, 2.85, 14.524], [1.689, 9.894, 7.363], [1.978, 3.761, 7.629], [0.919, 3.458, 11.286], [6.328, 7.509, 12.35], [3.549, 8.567, 6.083], [7.71, 10.076, 8.02], [4.925, 7.055, 11.773], [0.584, 5.08, 11.377], [2.926, 2.761, 8.498], [8.186, 3.61, 5.334], [1.425, 3.113, 6.244], [6.375, 7.749, 8.503], [2.343, 0.712, 14.358], [8.412, 7.159, 14.581], [6.38, 6.334, 9.35], [6.839, 4.491, 12.268], [3.946, 8.375, 11.723], [0.598, 2.073, 12.135], [9.304, 6.249, 5.59], [7.235, 2.443, 6.008], [7.643, 9.903, 6.409], [7.726, 0.898, 5.718], [8.294, 3.552, 10.1], [4.781, 2.97, 12.195], [0.268, 4.088, 5.673], [0.856, 7.983, 5.775], [8.366, 4.764, 23.614], [9.497, 8.199, 20.054], [1.822, 3.012, 23.238], [9.874, 1.673, 15.574], [8.364, 1.265, 23.609], [0.35, 10.013, 21.852], [9.737, 8.262, 22.139], [4.221, 1.268, 20.017], [6.672, 10.0, 19.267], [0.348, 3.014, 21.85], [5.76, 8.454, 18.477], [3.772, 1.332, 14.918], [1.987, 4.621, 18.995], [3.073, 10.019, 21.654], [4.204, 9.856, 17.786], [1.823, 10.012, 23.24], [1.823, 6.511, 23.233], [7.073, 6.512, 23.241], [2.891, 5.127, 15.954], [3.197, 3.02, 19.458], [4.489, 8.264, 22.136], [3.045, 10.249, 19.389], [3.117, 8.264, 23.606], [8.602, 9.899, 19.369], [8.521, 6.446, 19.46], [4.393, 4.751, 20.02], [7.07, 3.012, 23.238], [1.369, 9.858, 18.131], [8.755, 3.147, 19.458], [7.774, 6.933, 16.403], [0.674, 1.263, 23.666], [1.56, 0.039, 15.628], [3.117, 4.762, 23.604], [9.736, 1.262, 22.138], [0.671, 1.266, 17.333], [5.926, 8.266, 23.666], [5.599, 3.011, 21.848], [9.182, 0.316, 17.597], [9.336, 1.244, 20.039], [10.073, 2.977, 17.91], [7.985, 1.607, 16.598], [3.075, 6.514, 21.65], [0.501, 7.099, 15.769], [5.601, 6.514, 21.852], [4.484, 1.262, 22.138], [0.676, 4.765, 23.664], [6.504, 6.729, 19.195], [8.324, 10.013, 21.655], [7.072, 10.013, 23.238], [9.735, 4.763, 22.139], [8.367, 8.262, 23.612], [5.861, 4.771, 18.431], [0.676, 8.26, 23.664], [3.0, 6.36, 19.466], [1.627, 8.407, 16.659], [7.847, 2.771, 14.786], [4.361, 6.413, 18.005], [1.811, 2.754, 16.559], [9.764, 4.841, 20.039], [8.323, 6.513, 21.656], [0.351, 6.512, 21.844], [5.925, 4.762, 23.663], [7.282, 2.8, 17.982], [4.073, 8.328, 19.917], [4.488, 4.762, 22.134], [5.923, 1.262, 23.664], [3.07, 3.008, 21.651], [3.116, 1.264, 23.614], [4.424, 3.324, 17.822], [8.321, 3.016, 21.654], [1.888, 1.553, 19.038], [5.603, 10.014, 21.845], [5.206, 3.85, 14.429], [5.341, 10.027, 13.331], [7.309, 0.988, 12.267], [6.311, 5.497, 16.552], [0.751, 4.768, 17.14], [8.039, 8.242, 17.957], [7.277, 9.304, 12.206], [4.46, 5.748, 12.69], [3.607, 3.302, 15.961], [4.747, 9.805, 15.697], [10.23, 6.188, 14.092], [6.475, 0.657, 15.72], [7.667, 1.114, 10.247], [4.394, 6.409, 16.029], [7.331, 4.586, 19.718], [1.714, 7.17, 18.217], [9.07, 5.819, 17.559], [5.928, 8.128, 16.396], [5.043, 6.414, 10.265], [6.104, 1.728, 13.867]]}, "structure_after_r2SCAN": {"cell_angstrom": [10.5, 10.5, 29.0], "elements": "O O O Si O O Si Si O O O O O O Si O O Si Si O O O Si O O Si Si Si Si O O O Si Si O O O O O O O O O Si O Si O O O O O O Si Si Si O Si O Si O Si O O Si O Si Si O O O O O O O Hf O O O Hf O O O Hf O O O O Hf Hf Hf O Hf Hf Hf O Hf Hf O Hf O Hf Hf O O O Hf Hf O O O O O Hf O O O Hf O O O Hf Hf O Hf O Hf Hf O O O O O O O O O Hf O O O O O O O O O O O Lu O Lu O Sc Lu Lu O Lu Sc O O O O O Lu", "tags": "00101011101100111000011000001111010101111000110011001100011111110000110021212221121112122211212111211121221221111212221222212111111222112222121211111111111111111111", "positions_angstrom": [[1.993, 1.491, 8.928], [4.124, 2.274, 7.531], [2.997, 10.08, 13.166], [9.264, 4.665, 6.007], [10.305, 4.549, 14.609], [5.684, 2.677, 5.5], [6.178, 9.392, 8.688], [4.706, 2.3, 10.704], [6.324, 9.842, 10.194], [8.797, 4.752, 7.562], [3.644, 8.241, 15.374], [0.833, 5.767, 9.745], [2.145, 7.383, 7.991], [10.11, 0.345, 8.684], [5.495, 4.548, 12.795], [9.009, 9.607, 10.848], [3.618, 3.194, 9.876], [0.971, 0.713, 7.921], [4.201, 2.12, 5.925], [4.209, 0.537, 5.563], [8.827, 8.846, 6.016], [4.164, 0.83, 11.211], [10.412, 9.955, 10.178], [0.707, 1.694, 6.638], [6.186, 9.282, 5.996], [2.077, 8.446, 6.759], [9.853, 7.606, 6.326], [4.667, 9.713, 6.384], [4.275, 9.988, 12.155], [7.857, 6.25, 10.189], [9.647, 5.222, 11.746], [6.553, 4.892, 8.582], [0.854, 7.152, 8.956], [8.196, 4.951, 11.096], [7.365, 2.613, 7.63], [6.089, 2.189, 9.957], [4.688, 10.034, 7.973], [1.869, 1.916, 13.101], [1.504, 5.86, 12.316], [0.75, 8.567, 9.91], [9.909, 2.568, 12.727], [10.065, 7.369, 7.953], [2.804, 2.816, 5.352], [7.881, 3.848, 8.548], [0.542, 0.694, 11.112], [9.689, 3.09, 14.264], [1.689, 9.894, 7.363], [1.978, 3.761, 7.629], [1.048, 3.431, 11.016], [6.548, 7.624, 12.161], [3.549, 8.567, 6.083], [7.71, 10.076, 8.02], [5.112, 7.188, 11.668], [0.75, 5.031, 11.209], [2.926, 2.761, 8.498], [8.186, 3.61, 5.334], [1.425, 3.113, 6.244], [6.391, 7.764, 8.439], [2.62, 0.868, 14.095], [8.722, 7.755, 14.062], [6.475, 6.359, 9.289], [7.033, 4.629, 12.166], [4.125, 8.479, 11.54], [0.745, 2.1, 11.945], [9.304, 6.249, 5.59], [7.235, 2.443, 6.008], [7.643, 9.903, 6.409], [7.726, 0.898, 5.718], [8.443, 3.625, 10.049], [4.913, 3.186, 12.075], [0.268, 4.088, 5.673], [0.856, 7.983, 5.775], [8.884, 4.913, 23.174], [9.979, 8.342, 19.605], [2.34, 3.16, 22.798], [10.174, 1.926, 15.281], [8.882, 1.414, 23.17], [0.868, 10.161, 21.413], [10.255, 8.41, 21.699], [4.71, 1.411, 19.588], [7.135, 10.191, 18.848], [0.866, 3.162, 21.411], [6.178, 8.671, 18.073], [4.068, 1.496, 14.589], [2.474, 4.739, 18.635], [3.591, 10.168, 21.215], [4.583, 10.014, 17.432], [2.341, 10.161, 22.8], [2.341, 6.66, 22.794], [7.591, 6.661, 22.802], [3.188, 5.324, 15.625], [3.723, 3.168, 19.051], [5.007, 8.413, 21.696], [3.456, 10.419, 19.035], [3.635, 8.413, 23.166], [9.071, 10.048, 18.973], [8.984, 6.6, 19.032], [4.899, 4.914, 19.58], [7.588, 3.16, 22.799], [1.737, 9.979, 17.876], [9.165, 3.307, 19.079], [8.194, 7.242, 15.994], [1.192, 1.412, 23.226], [1.87, 0.213, 15.383], [3.635, 4.91, 23.164], [10.254, 1.411, 21.699], [1.029, 1.448, 17.047], [6.444, 8.415, 23.226], [6.117, 3.16, 21.408], [9.602, 0.469, 17.198], [9.857, 1.39, 19.595], [10.51, 3.182, 17.597], [8.304, 1.686, 16.264], [3.593, 6.663, 21.21], [0.703, 7.475, 15.385], [6.119, 6.663, 21.412], [5.002, 1.41, 21.699], [1.194, 4.914, 23.224], [6.987, 6.933, 18.674], [8.842, 10.161, 21.215], [7.59, 10.161, 22.798], [10.253, 4.912, 21.699], [8.885, 8.411, 23.172], [6.332, 4.963, 17.95], [1.194, 8.408, 23.225], [3.47, 6.486, 19.043], [1.957, 8.572, 16.366], [8.077, 2.946, 14.55], [4.791, 6.533, 17.562], [2.1, 2.932, 16.164], [10.226, 5.007, 19.583], [8.841, 6.661, 21.216], [0.869, 6.66, 21.404], [6.443, 4.911, 23.223], [7.692, 2.935, 17.626], [4.551, 8.459, 19.492], [5.006, 4.911, 21.694], [6.441, 1.41, 23.225], [3.588, 3.157, 21.211], [3.634, 1.413, 23.174], [4.874, 3.505, 17.378], [8.839, 3.165, 21.214], [2.388, 1.724, 18.615], [6.121, 10.162, 21.406], [5.479, 4.015, 14.297], [5.582, 10.07, 13.144], [7.606, 0.947, 12.268], [6.784, 5.756, 16.09], [1.148, 4.955, 16.879], [8.499, 8.504, 17.488], [7.707, 9.222, 12.624], [4.688, 5.96, 12.717], [3.88, 3.477, 15.621], [5.003, 9.94, 15.36], [10.54, 6.458, 13.737], [6.809, 0.718, 15.392], [7.733, 0.96, 10.228], [4.746, 6.54, 15.579], [7.778, 4.795, 19.285], [2.087, 7.211, 17.808], [9.481, 6.048, 17.108], [6.32, 8.342, 15.985], [5.164, 6.402, 10.238], [6.355, 1.88, 13.658]]}, "run_times": ["melt and quench of 2 cells with the learned potential PET-MAD, 64 runs (164 atoms): 2,024 to 5,140 s each on 4 vCPUs (AMD EPYC, Intel Xeon).", "r²SCAN relaxation, 128 runs (164 atoms): 130 to 1,020 s each on 16 vCPUs (AMD EPYC, Intel Xeon).", "HSE06 single point, 4 runs (164 atoms): 425 to 596 s each on 16 vCPUs (AMD EPYC)."]}